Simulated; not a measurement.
{"formula": "CaTi2N3", "space_group": "Immm", "property": "relaxed structure and formation energy", "method": {"name": "r²SCAN", "program": "dft", "known_error": "On compounds other than oxides and halides in our tests, it missed measured formation enthalpies by 0.06 eV per atom and volumes by 1.6% on average. Its competing phases and elements may have used any of our builds. Put on one zero, their energies agreed within 0.13 meV per atom in nine of ten, but about one magnetic run in fifty ended in another state."}, "notes": ["A learned potential took the relaxation's first steps, and DFT finished it. No distortion of lower symmetry was looked for, except any that an order of spins or orbitals brings, so the crystal may be unstable against one.", "The hull is built from a list of measured and predicted phases of these elements, in the same method. Most of those were relaxed by a learned potential and then loosely by DFT, which in a few left the potential's cell as it was.", "In our tests the cohesive energies of 22 transition metals missed by 0.4 eV per atom on average, and a compound carries its elements' errors in proportion.", "The states at the Fermi level are averaged over about 0.1 eV.", "A label such as N1 counts that element's sites, in the structure's order.", "The formation energy is relative to fcc Ca, ω-Ti (lower in r²SCAN than its usual form) and N₂ molecules.", "Our list of phases has no other structure of this formula, so none was compared."], "values": {"formation_energy_eV_per_atom": -1.713, "energy_above_hull_meV_per_atom": 28, "cohesive_energy_eV_per_atom": 6.02, "band_gap_eV": 0.0, "states_at_fermi_level_per_eV_per_atom": 0.42, "unenhanced_sommerfeld_coefficient_mJ_per_K2_per_mol_of_atoms": 0.99, "density_g_per_cm3": 4.15, "volume_Å3_per_atom": 11.85, "magnetic_order": "none", "dimensions_of_bonding": 3, "is_polar": false, "nearest_neighbours_Å": {"Ti–N": 1.93, "Ca–N": 2.66}, "neighbours": {"Ca": "8 N (4 at 2.66 and 4 at 2.67 Å) [CaN₈ cube]", "Ti": "5 N (1 at 1.93, 2 at 2.01 and 2 at 2.08 Å), 6 Ti (4 at 2.95 and 2 at 3.33 Å) and 5 Ca (1 at 3.21 and 4 at 3.29 Å) [TiN₅ trigonal bipyramid]", "N1": "2 Ti at 1.93 Å (180° apart) and 4 Ca at 2.66 Å", "N2": "4 Ti (2 at 2.01 and 2 at 2.08 Å) and 2 Ca at 2.67 Å"}, "shortest_distances_of_other_pairs_Å": {"Ca–Ca": 3.33}, "lowest_mixture_of_other_formulas": [{"formula": "CaTiN2", "space_group": "Pmmn", "share_of_atoms": 0.667, "formation_energy_eV_per_atom": -1.64}, {"formula": "TiN", "space_group": "Fm-3m", "share_of_atoms": 0.333, "formation_energy_eV_per_atom": -1.943, "structure_is_from": "the Materials Project"}], "energy_above_that_mixture_meV_per_atom": 28}, "structure": {"cell": {"a": 3.328, "b": 4.156, "c": 10.284}, "sites": [["Ca", "2a", 0, 0, 0], ["Ti", "4i", 0, 0, 0.3121], ["N", "2c", 0.5, 0.5, 0], ["N", "4j", 0.5, 0, 0.2024]], "relaxed_in": "r²SCAN", "before_relaxation": {"source": "a calculated one from the Alexandria database", "space_group": "Immm", "cell": {"a": 3.345, "b": 4.177, "c": 10.347}, "sites": [["Ca", "2a", 0, 0, 0], ["Ti", "4i", 0, 0, 0.312], ["N", "2c", 0.5, 0.5, 0], ["N", "4j", 0.5, 0, 0.2019]]}}, "notes_on_the_results": {"notes": ["Through its 8 N, Ca shares faces with 2 Ca, edges with 2 Ca and 10 Ti, and corners with 4 Ca and 4 Ti. Through its 5 N, Ti shares edges with 5 Ca and 4 Ti, and corners with 2 Ca and 5 Ti (Ti–N–Ti 112 to 180°).", "The relaxed crystal is itself among the listed phases, one from Alexandria.", "Weak moments appear on a coarse mesh of k-points, but not on the finest."]}, "run_times": {"relaxation_and_ground_state": ["The learned potential PET-MAD, first guess at the structure, which DFT may not use (6 atoms): 12 s on 4 vCPUs (AMD EPYC).", "r²SCAN single point, 14 runs: from 5 s (6 atoms, 144 k-points, spin-polarised) to 23 s (6 atoms, 1,296 k-points, spin-polarised) on 4 vCPUs, summing to 3.1 min.", "r²SCAN single point (6 atoms, 480 k-points, spin-polarised, light settings): 3 s on 16 vCPUs (AMD EPYC).", "r²SCAN relaxation (6 atoms, 540 k-points, spin-polarised, 7 steps): 12 s on 4 vCPUs (AMD EPYC 9R45).", "r²SCAN single point with band energies (6 atoms, 648 k-points, bands at 478 k-points): 14 s on 4 vCPUs (Intel Xeon 6975P-C).", "Together these used 16 vCPU-minutes."]}}